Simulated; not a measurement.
{"formula": "SrSn3Se4", "space_group": "Cmmm", "property": "surface energy and work function", "of": {"face": "(1 1 0)", "termination": "half a plane of Sn, with 2 Se at 1.73 Å beneath it as cut"}, "method": {"name": "r²SCAN+rVV10 on a slab", "program": "dft", "known_error": "In our r²SCAN tests, work functions were 0.2 eV too low on average and up to 0.7 (37 faces of 16 crystals), and five elements' mean surface energies within 21% of measurement; compounds' are untested."}, "notes": ["The surface stress is rough: in our test on one face of a metal, it went from 0.8 to 1.9 N/m with the mesh and the thickness.", "The cut leaves half of one plane on each side, and a face that ends in a whole plane can have very different values.", "The cut breaks 18.8 Sn–Se (3.01 to 3.04 Å) bonds per nm², for the two new faces together.", "The slab is bare and stoichiometric. A learned potential (PET-OMat) chose its cut and starting positions, from which r²SCAN+rVV10 relaxed it, with its middle held. A reconstruction may have been missed, and no other thickness was tried.", "The values leave out spin–orbit coupling.", "The remaining notes are on the crystal's structure and ground state.", "The ground state's two gaps alone don't show whether spin–orbit coupling has inverted the bands."], "caution": "Some of these results are doubtful; see the notes after them.", "structure": {"cell": {"a": 8.596, "b": 12.148, "c": 4.289}, "sites": [["Sr", "2a", 0, 0, 0], ["Sn", "2b", 0.5, 0, 0], ["Sn", "4f", 0.25, 0.25, 0.5], ["Se", "4h", 0.2542, 0, 0.5], ["Se", "4i", 0, 0.2523, 0]], "relaxed_in": "r²SCAN+rVV10", "starting_structure": "a calculated one from the Alexandria database", "slab": {"atoms": 32, "thickness_A": 14.0, "surface_cell": {"a": 7.44, "b": 8.58, "gamma": 90.0}}}, "values": {"surface_energy_J_per_m2": 0.34, "work_function_eV": null, "tensile_surface_stress_averaged_over_directions_N_per_m": 0.1, "outer_atoms_move_out_from_slab_middle_A": {"Sn": -0.29}}, "ground_state": {"method": "r²SCAN+rVV10", "program": "dft", "energy_above_hull_meV_per_atom": 63, "magnetic_order": "none"}, "notes_on_the_results": {"notes": ["The crystal has next to no gap, but the slab has one of 0.81 eV, and its Fermi level is taken at the middle of that. So its levels are unreliable, and aren't given as values.", "The atoms of so soft a crystal can stay where the learned potential left them, with forces under the limit, so the outer atoms' moves are unsure.", "The remaining notes are on the crystal's structure and ground state.", "Another structure of this formula, one from OQMD in space group Pm, lies 32 meV per atom below the crystal.", "The ground state's bands, in r²SCAN+rVV10, touch or overlap only slightly, and that functional can close a real gap."]}, "run_times": {"this_property": ["The learned potential PET-OMat, first guess at the structure, which DFT may not use (8 atoms): 13 s on 4 vCPUs (AMD EPYC).", "The learned potential PET-OMat, screening and relaxations of candidate slabs, 3 runs (at most 112 atoms): from 21 s (1 face) to 2.0 min (13 faces) on 16 vCPUs (Intel Xeon), summing to 2.8 min.", "r²SCAN+rVV10 relaxation in a fixed cell, 4 runs (cell with vacuum): from 25 s (24 atoms, 45 k-points, 5 steps) to 87 s (32 atoms, 25 k-points, 5 steps) on 16 vCPUs, summing to 3.3 min.", "r²SCAN+rVV10 single point, 7 runs: from 12 s (8 atoms, 1,078 k-points) to 90 s (24 atoms, 91 k-points, cell with vacuum) on 16 vCPUs, summing to 4.7 min.", "r²SCAN+rVV10 single point with band energies, 3 runs (cell with vacuum): from 49 s (32 atoms, 49 k-points, bands at 13 k-points) to 72 s (32 atoms, 56 k-points, bands at 16 k-points) on 16 vCPUs (AMD EPYC), summing to 3.0 min.", "Together these used 3.7 vCPU-hours.", "These runs were for 4 cuts of its faces together."]}}